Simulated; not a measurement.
{"formula": "Ag0.25Cu0.75InSe2", "space_group": "I-42d", "property": "random alloy", "of": {"alloy": "Ag1-xCuxInSe2", "x": 0.75}, "method": {"name": "r²SCAN+rVV10 on a special quasirandom cell of 96 atoms, at 0 K and without the entropy of mixing; the gap is HSE06's without spin–orbit coupling, self-consistent on one k-point, plus what a dense mesh adds in the end members, and with degenerate band edges averaged", "program": "The DFT code, and icet 4.0 for the arrangement", "known_error": "In our tests on 14 alloys of tetrahedral semiconductors, the gap (with spin–orbit coupling, where that was calculated) was on average 0.2 eV narrower than the measured one (mostly at low temperature); outside the nitrides the bowing was on average 0.1 eV off, and usually too small; and six alloys' interaction parameters lay on average 0.03 eV from those fitted to phase diagrams, usually above."}, "notes": ["The gap with spin–orbit coupling is HSE06's, less the 0.05 eV that the coupling takes from the end members' gaps in r²SCAN+rVV10, in proportion.", "The distances are means over each shared site's 4 nearest atoms.", "The formation energy is relative to fcc Cu, fcc Ag, fcc In and trigonal Se."], "structure": {"cell": {"a": 5.839, "c": 11.731}, "sites": [[{"Ag": 0.25, "Cu": 0.75}, "4a", 0, 0, 0], ["In", "4b", 0, 0, 0.5], ["Se", "8d", 0.2284, 0.25, 0.125]], "relaxed_in": "r²SCAN+rVV10", "starting_structure": "one between the relaxed AgInSe2 and CuInSe2, both begun in the structure of AgInSe2, which is a measured one from the Crystallography Open Database"}, "values": {"band_gap_eV": 0.8, "band_gap_with_spin_orbit_eV": 0.75, "gap_type": "direct", "valence_top_at": "Γ", "conduction_bottom_at": "Γ", "bowing_at_this_x_eV": 0.08, "end_members_gaps_in_this_structure_eV": {"AgInSe2": 0.93, "CuInSe2": 0.78}, "mixing_energy_meV_per_atom": 4.0, "interaction_parameter_eV_per_shared_site": 0.086, "formation_energy_eV_per_atom": -0.523, "density_g_per_cm3": 5.77, "volume_Å3_per_atom": 25.0, "volume_above_vegards_law_percent": -0.1, "mean_nearest_neighbour_distances_Å": {"Ag–Se": 2.61, "Cu–Se": 2.41}}, "ground_state": {"method": "r²SCAN+rVV10", "program": "dft", "energy_above_hull_meV_per_atom": 4}, "notes_on_the_results": {"notes": ["r²SCAN+rVV10's own gap comes to 0.07 eV, which is too near zero to be told.", "The structure is the supercell's average, in AgInSe2's symmetry, and the atoms lie up to 0.24 Å from its sites. A learned potential took the relaxation's first steps, and DFT finished it."]}, "run_times": {"this_property": ["r²SCAN+rVV10 single point, 5 runs (8 atoms): from 6 s (75 k-points, spin-polarised, light settings) to 20 s (200 k-points) on 4 vCPUs, summing to 59 s.", "r²SCAN+rVV10 relaxation (8 atoms, 75 k-points, 5 steps): 15 s on 4 vCPUs (Intel Xeon 6975P-C).", "r²SCAN+rVV10 single point with band energies, 3 runs (8 atoms, 5×5×5 k-mesh): from 12 s to 35 s (both of those: bands at 3 k-points) on 4 vCPUs, summing to 62 s.", "The learned potential PET-MAD, first guess at the structure, which DFT may not use (8 atoms): 14 s on 4 vCPUs (AMD EPYC).", "r²SCAN+rVV10 single point, 8 runs (8 atoms): from 11 s (200 k-points, light settings) to 24 s (432 k-points) on 4 vCPUs, summing to 2.2 min.", "r²SCAN+rVV10 relaxation, 2 runs: 5 s (8 atoms, 200 k-points, 5 steps) and 90 s (96 atoms, 2×2×2 k-mesh, 4 steps) on 16 vCPUs (AMD EPYC).", "r²SCAN+rVV10 relaxation, 2 runs (8 atoms, 75 k-points): 10 s (2 steps) and 14 s (5 steps) on 4 vCPUs (Intel Xeon).", "r²SCAN+rVV10 single point with band energies, 3 runs: from 10 s (8 atoms, 245 k-points, bands at 105 k-points) to 30 s (8 atoms, 245 k-points, bands at 336 k-points) on 16 vCPUs, summing to 57 s.", "r²SCAN+rVV10 single point with band energies, 3 runs (8 atoms): from 8 s (12 k-points, bands at 1 k-point) to 17 s (245 k-points, bands at 3 k-points) on 4 vCPUs, summing to 33 s.", "The learned potential PET-MAD, relaxations of the shaken end members, with the choice of their supercell (96 atoms): 71 s on 4 vCPUs (AMD EPYC).", "HSE06 single point with band energies, 4 runs (8 atoms, bands at 1 k-point): from 9 s to 17 s (both of those: 75 k-points) on 16 vCPUs, summing to 54 s.", "icet and the learned potential PET-MAD, search for a special quasirandom structure, and its relaxation to start DFT from (96 atoms): 69 s on 4 vCPUs (AMD EPYC).", "r²SCAN+rVV10+SOC single point with band energies, 2 runs (8 atoms, 12 k-points, bands at 1 k-point): 20 to 22 s each on 4 vCPUs.", "HSE06 single point with unfolded bands (96 atoms, 1 k-point, bands at 1 k-point): 42 min on 32 vCPUs (Intel Xeon).", "Together these used 24 vCPU-hours.", "Its runs, timed or not, include those on its pure end members."]}}